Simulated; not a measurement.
{"formula": "BaMoO4", "space_group": "P2_1/m", "property": "band gap under pressure", "method": {"name": "r²SCAN, from cells of slightly less and more volume with the shape and atoms relaxed, at 0 K", "program": "dft", "known_error": "In our tests of r²SCAN on nine mostly stiff crystals without moments, the gap's dE/d ln V was on average 1.0 eV from the measured one and its dE/dP 7 meV per GPa, though a soft crystal's error per GPa can be many times that."}, "notes": ["The remaining notes are on the crystal's structure and ground state.", "In a wide-gap oxide of Ti, V, Nb, Ta, Mo or W, the gap in r²SCAN is typically 0 to 15% below the measured edge of absorption, by our tests."], "caution": "Some of these results are doubtful; see the notes after them.", "structure": {"cell": {"a": 4.746, "b": 5.871, "c": 7.492, "beta": 98.77}, "sites": [["Ba", "2e", 0.1579, 0.25, 0.3157], ["Mo", "2e", 0.4341, 0.25, 0.789], ["O", "2e", 0.3615, 0.25, 0.012], ["O", "2e", 0.8044, 0.25, 0.7893], ["O", "4f", 0.3055, 0.0088, 0.6559]], "relaxed_in": "r²SCAN", "starting_structure": "a calculated one from the Alexandria database"}, "values": {"gap_slope_with_pressure_meV_per_GPa": null, "gap_slope_with_log_volume_eV": null, "least_direct_gap_slope_with_log_volume_eV": 1.66, "hydrostatic_bulk_modulus_GPa": 29.6}, "measured": ["Measured on BaMoO4 (scheelite, I41/a): bulk modulus 56 GPa (high-pressure synchrotron powder X-ray diffraction)."], "ground_state": {"method": "r²SCAN", "program": "dft", "energy_above_hull_meV_per_atom": 55, "band_gap_eV": 4.5, "magnetic_order": "none"}, "notes_on_the_results": {"notes": ["With 2% less and more volume (steps of 0.02 in ln V), and the shape and atoms relaxed, the pressure changes by +0.58 and −0.61 GPa, which is a bulk modulus of 29.6 GPa. Each 1% of volume changes a by 0.14%, b by 0.21% and c by 0.47%, and the angles too.", "The r²SCAN gap changes by −21 meV when squeezed and by +12 meV when stretched. Those make no single slope, as the bottom of the conduction bands moves to another k-point when squeezed. The squeezed side alone gives a dE/d ln V of 1.04 eV and the stretched side 0.61, and neither counts as a result.", "The least direct gap changes by −33 meV when squeezed and by +34 meV when stretched, so its dE/d ln V is 1.66 eV and its dE/dP is −56.1 meV per GPa.", "The remaining notes are on the crystal's structure and ground state.", "The crystal lies 55 meV per atom above another structure of this formula, a measured one (COD 2300459) in space group I4_1/a."]}, "run_times": {"this_property": ["r²SCAN relaxation in a fixed cell, 9 runs (12 atoms, 200 k-points): from 10 s (2 steps) to 18 s (5 steps) on 16 vCPUs (AMD EPYC), summing to 2.1 min.", "r²SCAN single point with band energies, 3 runs (12 atoms, 40 k-points): from 16 s (bands at 72 k-points) to 17 s (bands at 73 k-points) on 4 vCPUs (AMD EPYC), summing to 49 s.", "Together these used 37 vCPU-minutes."]}}